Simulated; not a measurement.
{"material": "amorphous SiO₂/largely crystalline HfO₂ with an oxide layer of 75% Sr and 25% Mg", "family": "dipole layers between amorphous silica and largely crystalline hafnia", "design": {"dopant": "Mg", "codopant": "Sr", "share": 75}, "added_cations_1e14_per_cm2": {"Mg": 1.81, "Sr": 5.44}, "method": "Learned potentials made this structure. NEP89 quenched the two films, and PET-MAD relaxed them, and then, with every mass set to 25 u, melted the middle of the stack at 5000 K, held it at 3200 K for 4.5 ps, cooled it to 1400 K in 9 ps and then to 100 K, and relaxed it. r²SCAN at 500 eV (PAW, Γ point, dipole correction) then relaxed it for up to 12 steps, towards 0.12 eV/Å. Atoms tagged 0 stayed where the potentials put them, and those tagged 2 moved as one body. The undoped stacks' and crystalline oxides' values were calculated beforehand in the DFT code, with the same PAW files. A threshold shift is the vacuum step of a blank, which is the same stack with a layer of HfO₂, less this stack's.", "check_against_measurements": "This method missed its check: for six elements, differences between mean shifts were 0.32 V off, where 0.25 was allowed and predicting no change gives 0.44. That supports a large change's direction, and not its size. The other quantities are unchecked. Measured with Sr alone, in other stacks: the most negative of five caps of unknown dose (Kirsch et al., Applied Physics Letters, 2008), whose shifts were 0.25 to 0.6 V in size (Sivasubramani et al., VLSI Symposium 2007).", "limits": "There is no silicon channel, gate metal or fixed charge, and the layer was put at the interface by hand. The potentials have no explicit long-range electrostatics. PET-MAD's energies favour large dipoles more than r²SCAN's do, so it probably exaggerates differences between layers. The slab's free faces can set its gap. The melt's height is fixed by an assumed volume for each oxide, which the added thickness mostly repeats.", "note": "This is one small glass. Its step scatters from glass to glass by 0.6 to 1.2 V, depending on the layer, so only the mean of many is a prediction. A state's shares are as the DFT code divides it among the atoms, and another division would give other shares.", "zero_of_the_shifts": "The blank only adds HfO₂ to HfO₂, which should shift nothing, yet its vacuum step lies 0.26 ± 0.05 V from that of the stack with no layer, for an unknown cause. So the zero of these shifts is unsure by about that much, and those from the blank were mostly more negative than the measured ones.", "threshold_shift_of_all_cells_V": {"mean": -1.016, "standard_error": 0.078, "cells": 127, "mean_from_the_stack_with_no_layer": -0.744}, "r2SCAN": {"vacuum_step_hafnia_less_silica_eV": -0.785, "slab_gap_eV": 4.063, "highest_filled_state_shares": {"Si": 0.03, "O": 0.95, "Hf": 0.0, "Sr": 0.02, "Mg": 0.0}, "lowest_empty_state_shares": {"Si": 0.05, "O": 0.5, "Hf": 0.33, "Sr": 0.1, "Mg": 0.01}, "threshold_shift_V": -0.62, "largest_force_left_eV_per_angstrom": 0.104, "dopants": {"Mg": {"effective_coordination_number": 3.91, "oxygen_bond_angstrom": 1.976, "share_of_its_oxygens_on_Si": 0.5, "share_of_its_oxygens_on_Hf": 0.75}, "Sr": {"effective_coordination_number": 4.9, "oxygen_bond_angstrom": 2.538, "share_of_its_oxygens_on_Si": 0.78, "share_of_its_oxygens_on_Hf": 0.35}}, "Si_O_Si_bridges": 41, "oxygens_on_one_Si": 14, "O_O_bonds": 0}, "structure_from_the_learned_potentials": {"cell_angstrom": [10.5, 10.5, 29.0], "elements": "Si O Si O O Si Si O Si O O O O Si O Si O O O O Si O Si O O Si Si Si O O O O Si O O Si O O O Si O O O Si O Si O O O O O O O Si Si O O O O O O O Si Si Si O Si O O Si O O O Hf O O O Hf Hf O Hf O O O O O O O O O O Hf O O O Hf O O O Hf O O O O O Hf O O O Hf O Hf O Hf Hf O Hf O O O O O Hf Hf O Hf Hf O O O Hf O Hf Hf O O Hf O O O Hf O Hf Hf O O O O Sr Mg Sr Sr Mg O Sr Sr O Sr O O", "tags": "0000110001101111111110100001111010101101010011010100110011100000000011001221112122121221222111111121221122212212212212111222111122122112212221111111111111111111", "positions_angstrom": [[4.75, 7.036, 8.736], [2.42, 5.132, 5.99], [0.911, 1.338, 6.255], [9.968, 1.146, 5.486], [7.672, 1.612, 12.164], [7.219, 5.523, 9.373], [4.015, 5.354, 6.367], [6.361, 6.863, 8.946], [9.177, 10.267, 5.919], [10.162, 7.757, 9.866], [4.327, 8.831, 13.474], [8.077, 5.046, 8.088], [2.008, 5.318, 12.948], [3.861, 10.207, 12.831], [6.048, 4.555, 9.878], [2.785, 1.399, 15.166], [3.496, 4.549, 10.284], [8.619, 8.272, 11.871], [4.49, 0.266, 9.327], [2.07, 9.015, 9.304], [2.032, 4.746, 9.546], [4.184, 5.686, 7.976], [3.54, 9.498, 9.893], [8.884, 2.545, 8.2], [4.571, 6.675, 5.579], [6.017, 2.934, 6.342], [1.333, 4.062, 6.583], [6.05, 1.911, 12.654], [2.795, 3.002, 15.094], [7.255, 9.535, 13.962], [3.145, 9.97, 11.393], [9.097, 10.41, 7.559], [0.694, 4.784, 12.26], [2.568, 8.235, 5.598], [5.265, 0.517, 12.552], [8.727, 3.839, 7.227], [1.377, 0.981, 15.946], [6.93, 1.284, 9.861], [7.56, 3.459, 6.138], [9.316, 7.084, 11.096], [10.188, 4.301, 6.59], [6.25, 2.632, 14.065], [1.618, 2.688, 5.749], [0.97, 7.788, 8.951], [1.735, 6.339, 9.153], [8.163, 2.04, 10.606], [4.386, 8.223, 7.675], [8.406, 3.568, 10.683], [6.209, 0.022, 7.594], [9.446, 1.03, 10.084], [0.701, 8.116, 7.417], [10.209, 9.089, 5.398], [0.96, 4.291, 10.677], [4.942, 4.432, 11.073], [6.171, 10.5, 5.964], [0.667, 1.459, 7.854], [8.077, 6.151, 10.59], [7.805, 0.498, 16.095], [5.254, 5.496, 12.253], [5.818, 1.536, 5.503], [7.659, 10.104, 5.389], [1.819, 3.884, 8.105], [4.148, 8.184, 6.053], [5.887, 1.155, 8.704], [1.2, 8.951, 6.112], [4.926, 4.071, 5.95], [9.696, 1.158, 8.445], [5.078, 9.391, 5.463], [10.122, 6.078, 12.069], [8.183, 9.562, 15.274], [1.77, 10.483, 6.124], [5.759, 2.565, 7.913], [1.518, 7.706, 19.888], [4.37, 2.487, 23.187], [0.37, 9.491, 21.599], [6.762, 4.197, 19.797], [3.834, 0.656, 16.206], [5.504, 9.465, 19.575], [7.036, 7.737, 22.084], [3.371, 7.692, 16.134], [4.373, 5.986, 23.186], [3.227, 0.738, 23.609], [9.507, 9.608, 17.782], [5.669, 7.736, 23.557], [3.955, 2.64, 18.026], [0.372, 5.989, 21.598], [5.621, 9.49, 21.6], [7.807, 8.219, 16.134], [0.418, 4.237, 23.554], [8.146, 2.487, 21.795], [8.149, 5.988, 21.794], [2.823, 4.234, 18.536], [9.495, 7.798, 19.602], [8.224, 3.925, 15.972], [4.265, 4.236, 19.95], [5.444, 5.952, 19.432], [1.455, 2.678, 17.991], [1.551, 0.764, 19.826], [8.477, 4.237, 23.606], [0.096, 6.018, 19.437], [5.618, 2.488, 21.6], [3.229, 7.738, 23.608], [1.72, 9.443, 17.86], [1.483, 5.828, 17.914], [0.367, 2.486, 21.596], [9.622, 2.486, 23.183], [3.226, 4.238, 23.611], [6.772, 7.671, 19.943], [5.668, 4.236, 23.556], [9.625, 9.486, 23.187], [6.76, 0.816, 19.941], [9.622, 5.986, 23.184], [0.42, 0.738, 23.556], [8.097, 4.305, 17.955], [1.785, 4.238, 22.083], [2.899, 9.488, 21.796], [2.691, 0.966, 17.984], [5.621, 5.987, 21.599], [6.77, 9.5, 18.079], [9.285, 6.034, 17.796], [1.476, 4.269, 20.028], [8.479, 0.739, 23.611], [4.372, 9.488, 23.185], [7.035, 0.737, 22.085], [9.494, 4.244, 19.551], [0.264, 9.462, 19.463], [8.05, 7.69, 18.097], [9.296, 2.366, 17.85], [2.896, 2.488, 21.798], [2.9, 5.986, 21.797], [5.444, 2.511, 19.43], [5.669, 0.739, 23.558], [1.785, 0.737, 22.082], [2.764, 7.46, 17.907], [6.784, 6.015, 17.924], [8.147, 9.488, 21.803], [1.787, 7.737, 22.082], [4.257, 0.475, 19.194], [8.478, 7.735, 23.61], [0.42, 7.739, 23.555], [7.035, 4.237, 22.082], [9.5, 0.683, 19.763], [8.099, 0.705, 18.24], [0.058, 2.471, 19.487], [4.035, 5.73, 17.926], [9.758, 9.644, 14.859], [6.722, 2.427, 17.821], [4.345, 7.991, 10.064], [5.218, 9.147, 15.702], [7.036, 2.345, 15.805], [0.203, 3.235, 15.676], [8.089, 4.372, 12.942], [0.424, 9.842, 16.347], [10.364, 3.738, 13.192], [9.414, 10.288, 12.602], [3.709, 5.202, 14.347], [5.239, 2.922, 11.653], [6.173, 8.038, 12.108], [2.863, 0.645, 13.711], [4.318, 7.906, 19.152]]}, "structure_after_r2SCAN": {"cell_angstrom": [10.5, 10.5, 29.0], "elements": "Si O Si O O Si Si O Si O O O O Si O Si O O O O Si O Si O O Si Si Si O O O O Si O O Si O O O Si O O O Si O Si O O O O O O O Si Si O O O O O O O Si Si Si O Si O O Si O O O Hf O O O Hf Hf O Hf O O O O O O O O O O Hf O O O Hf O O O Hf O O O O O Hf O O O Hf O Hf O Hf Hf O Hf O O O O O Hf Hf O Hf Hf O O O Hf O Hf Hf O O Hf O O O Hf O Hf Hf O O O O Sr Mg Sr Sr Mg O Sr Sr O Sr O O", "tags": "0000110001101111111110100001111010101101010011010100110011100000000011001221112122121221222111111121221122212212212212111222111122122112212221111111111111111111", "positions_angstrom": [[4.75, 7.036, 8.736], [2.42, 5.132, 5.99], [0.911, 1.338, 6.255], [9.968, 1.146, 5.486], [7.704, 1.568, 12.139], [7.22, 5.518, 9.374], [4.015, 5.354, 6.367], [6.361, 6.863, 8.946], [9.177, 10.267, 5.919], [10.166, 7.724, 9.859], [4.378, 8.799, 13.378], [8.077, 5.046, 8.088], [2.012, 5.263, 12.968], [3.923, 10.177, 12.737], [6.044, 4.545, 9.844], [2.921, 1.354, 15.05], [3.514, 4.543, 10.277], [8.673, 8.24, 11.863], [4.491, 0.27, 9.31], [2.06, 9.021, 9.28], [2.05, 4.747, 9.538], [4.184, 5.686, 7.976], [3.538, 9.492, 9.855], [8.884, 2.545, 8.2], [4.571, 6.675, 5.579], [6.017, 2.934, 6.342], [1.333, 4.062, 6.583], [6.084, 1.866, 12.601], [2.921, 2.96, 15.057], [7.325, 9.433, 13.868], [3.135, 9.954, 11.344], [9.097, 10.41, 7.559], [0.721, 4.727, 12.242], [2.568, 8.235, 5.598], [5.336, 0.455, 12.429], [8.727, 3.839, 7.227], [1.529, 0.874, 15.814], [6.958, 1.285, 9.833], [7.56, 3.459, 6.138], [9.342, 7.034, 11.1], [10.188, 4.301, 6.59], [6.27, 2.55, 14.026], [1.618, 2.688, 5.749], [0.97, 7.788, 8.951], [1.748, 6.341, 9.149], [8.174, 2.049, 10.602], [4.386, 8.223, 7.675], [8.393, 3.578, 10.713], [6.209, 0.022, 7.594], [9.462, 1.041, 10.078], [0.701, 8.116, 7.417], [10.209, 9.089, 5.398], [0.985, 4.266, 10.657], [4.964, 4.41, 11.059], [6.171, 10.5, 5.964], [0.667, 1.459, 7.854], [8.075, 6.153, 10.582], [8.003, 0.337, 15.946], [5.297, 5.478, 12.228], [5.818, 1.536, 5.503], [7.659, 10.104, 5.389], [1.819, 3.884, 8.105], [4.148, 8.184, 6.053], [5.887, 1.155, 8.704], [1.2, 8.951, 6.112], [4.926, 4.071, 5.95], [9.696, 1.158, 8.445], [5.078, 9.391, 5.463], [10.139, 6.015, 12.059], [8.348, 9.407, 15.105], [1.77, 10.483, 6.124], [5.759, 2.565, 7.913], [1.748, 7.522, 19.682], [4.602, 2.305, 22.991], [0.602, 9.308, 21.402], [6.988, 4.02, 19.594], [3.997, 0.552, 16.015], [5.742, 9.282, 19.383], [7.268, 7.555, 21.888], [3.56, 7.503, 15.931], [4.605, 5.804, 22.99], [3.459, 0.556, 23.413], [9.734, 9.438, 17.585], [5.901, 7.553, 23.36], [4.165, 2.446, 17.876], [0.604, 5.807, 21.402], [5.853, 9.307, 21.404], [8.031, 8.033, 15.938], [0.649, 4.055, 23.357], [8.378, 2.305, 21.599], [8.381, 5.805, 21.597], [3.05, 4.056, 18.341], [9.723, 7.62, 19.392], [8.37, 3.76, 15.786], [4.495, 4.072, 19.75], [5.663, 5.781, 19.229], [1.663, 2.504, 17.839], [1.782, 0.576, 19.647], [8.709, 4.055, 23.41], [0.32, 5.836, 19.242], [5.85, 2.306, 21.404], [3.46, 7.556, 23.412], [1.938, 9.268, 17.65], [1.692, 5.653, 17.702], [0.599, 2.304, 21.4], [9.854, 2.304, 22.987], [3.458, 4.056, 23.415], [7.0, 7.484, 19.742], [5.9, 4.054, 23.36], [9.857, 9.304, 22.991], [6.988, 0.625, 19.753], [9.853, 5.804, 22.988], [0.652, 0.556, 23.359], [8.3, 4.124, 17.798], [2.017, 4.055, 21.886], [3.13, 9.306, 21.6], [2.892, 0.792, 17.825], [5.853, 5.804, 21.403], [7.007, 9.315, 17.888], [9.502, 5.835, 17.601], [1.703, 4.107, 19.834], [8.711, 0.557, 23.415], [4.604, 9.305, 22.989], [7.267, 0.555, 21.889], [9.711, 4.075, 19.384], [0.489, 9.279, 19.262], [8.27, 7.502, 17.898], [9.492, 2.219, 17.684], [3.128, 2.306, 21.602], [3.131, 5.804, 21.6], [5.658, 2.321, 19.248], [5.9, 0.557, 23.362], [2.017, 0.554, 21.885], [2.975, 7.281, 17.721], [6.989, 5.836, 17.715], [8.379, 9.306, 21.606], [2.019, 7.555, 21.886], [4.487, 0.271, 18.98], [8.71, 7.552, 23.414], [0.651, 7.556, 23.358], [7.266, 4.055, 21.886], [9.736, 0.499, 19.572], [8.325, 0.527, 18.065], [0.273, 2.305, 19.312], [4.246, 5.563, 17.728], [9.91, 9.516, 14.655], [6.924, 2.232, 17.657], [4.333, 7.983, 10.051], [5.381, 9.076, 15.554], [7.191, 2.165, 15.669], [0.404, 3.189, 15.55], [8.133, 4.332, 13.068], [0.618, 9.692, 16.125], [10.4, 3.638, 13.127], [9.523, 10.275, 12.45], [3.77, 5.303, 14.334], [5.27, 2.893, 11.617], [6.237, 7.986, 12.009], [2.951, 0.667, 13.575], [4.549, 7.736, 18.937]]}, "run_times": ["melt and quench of 2 cells with the learned potential PET-MAD, 64 runs (160 atoms): 2,063 to 6,401 s each on 4 vCPUs (AMD EPYC, Intel Xeon).", "r²SCAN relaxation, 127 runs (160 atoms): 87 to 799 s each on 16 vCPUs (AMD EPYC, Intel Xeon).", "HSE06 single point, 4 runs (160 atoms): 402 to 529 s each on 16 vCPUs (AMD EPYC)."]}